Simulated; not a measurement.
{"formula": "Cu3GeBr2F6", "space_group": "C2/m", "property": "magnetic ground state among collinear orders", "method": {"name": "r²SCAN", "program": "dft", "known_error": "On oxides and halides that come out as metals without a U in our tests, it told rightly whether a magnet has a net moment or is an antiferromagnet in 25 of 44, and gave moments to 32 of 38 that have no magnetic order. Its competing phases and elements may have used any of our builds. Put on one zero, their energies agreed within 0.13 meV per atom in nine of ten, but about one magnetic run in fifty ended in another state."}, "notes": ["The moments are spins alone, and a site's is that within a sphere whose radius is about 0.4 of its atom's shortest bond.", "A label such as Cu1 counts that element's sites, in the structure's order.", "r²SCAN binds monovalent Cu in halides too weakly against divalent Cu and the metal, by 0.3 to 0.5 eV for each Cu atom in our tests against measurement. So it makes the real CuCl, CuBr and CuI unstable, and halides with less Cu too stable.", "Without a U, r²SCAN can turn an insulating oxide or halide with moments into a metal.", "r²SCAN can give a metal moments that are too large, or that the real one lacks, and can choose the wrong order."], "caution": "Some of these results are doubtful; see the notes after them.", "values": {"magnetic_order": "ferromagnetic", "kind_of_order_is_decided_in_this_method": true, "net_moment_μB_per_formula_unit": 1.0, "magnetisation_T": 0.064, "site_moments_μB": {"Cu1": 0.39, "Cu2": 0.2, "Br": 0.05}, "spin_polarisation_at_fermi_level_percent": -100, "whole_band_gap_of_the_insulating_spin_eV": 2.4, "list_of_orders": [{"order": "parallel spins", "energy_meV_per_magnetic_atom": 0}, {"order": "spins opposed in none of the Cu2–Cu2 pairs at 3.00 Å, none of the Cu1–Cu2 pairs at 4.16 Å, all at 4.32 Å and all of the Cu1–Cu1 pairs at 6.99 Å", "energy_meV_per_magnetic_atom": 5.6}, {"order": "spins opposed in half of the Cu2–Cu2 pairs at 3.00 Å, 1/4 of the Cu1–Cu2 pairs at 4.16 Å, 3/4 at 4.32 Å and half of the Cu1–Cu1 pairs at 6.99 Å", "energy_meV_per_magnetic_atom": 9.4}, {"order": "spins opposed in all of the Cu2–Cu2 pairs at 3.00 Å, half of the Cu1–Cu2 pairs at 4.16 Å, half at 4.32 Å and none of the Cu1–Cu1 pairs at 6.99 Å", "energy_meV_per_magnetic_atom": 11.1}]}, "structure": {"cell": {"a": 12.629, "b": 6.006, "c": 4.798, "beta": 92.63}, "sites": [["Cu", "2a", 0, 0, 0], ["Cu", "4f", 0.25, 0.25, 0.5], ["Ge", "2d", 0, 0.5, 0.5], ["Br", "4i", 0.1872, 0, 0.1583], ["F", "4i", 0.3727, 0, 0.6616], ["F", "8j", 0.0494, 0.2842, 0.7346]], "relaxed_in": "r²SCAN", "starting_structure": "a calculated one from the Alexandria database"}, "ground_state": {"method": "r²SCAN", "program": "dft", "energy_above_hull_meV_per_atom": 62}, "notes_on_the_results": {"notes": ["By their coarse meshes of k-points, the list's energies can be several meV off.", "The polarisation is averaged over about 0.1 eV, and is negative since it favours the minority spin.", "This is the lowest state found from 12 collinear starts. The list's distances and energies, per Cu, are from rougher runs with fewer k-points, on the structure relaxed from parallel spins. With the full k-points, and relaxed only where that promised a gain, the best other state lies 5.3 meV per Cu higher. The list leaves out further states, from +11.4 up.", "The ground state's Fermi level lies about 0.3 eV below a gap of about 1.8 eV, with 1 hole between them for every 12 atoms. It is a half-metal, with its gap in the majority spin."]}}